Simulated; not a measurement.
{"formula": "Sr4RhTaO8", "space_group": "Cmmm", "property": "point defect", "of": {"defect": "La on Sr's site", "site": ["Sr", "4i", 0, 0.3524, 0]}, "method": {"name": "DD-RSH-CAM supercell at one k-point, with the atoms held where r²SCAN left them after a search in PBEsol, and corrected for its size", "program": "VASP 6.6.1, with our DFT code for the band gap and the permittivities, and pydefect 0.10.1 for the correction", "known_error": "Seventeen donors' levels were 0.19 eV from measured ones on average, but the six deeper than 0.1 eV were 0.4 off and the worst 1.7."}, "notes": ["Charges from +1 to −1 were calculated, in a supercell of 84 atoms whose images lie 11.1 Å apart. There, at one mean-value k-point, away from Γ, VASP relaxed twelve defect structures with PBEsol, and then, with r²SCAN, the best at each charge that the defect held. A relaxation stops, often at its first step in the second functional, once it is predicted to gain under 4 meV more in the first or 8 meV in the second, and that gain is counted. One that runs out of steps may have up to 50 meV left. The size correction (after Kumagai and Oba) uses a static permittivity of 13 to 21 by axis. Of two sites it is on the one that is lowest at a charge of +1, by 0.18 eV in PBEsol. Its other charges were started only there, and on another site its levels may differ.", "Only the nearest neighbours are listed, so longer bonds may be left out.", "The remaining notes are on the crystal's structure and ground state.", "In our tests on compounds of Rh, Ir, Pd, Pt or Au with oxygen or a halogen, the gap in r²SCAN was typically 30 to 50% narrower than HSE06's, which may itself be too wide."], "caution": "Some of these results are doubtful; see the notes after them.", "structure": {"cell": {"a": 5.574, "b": 12.697, "c": 5.568}, "sites": [["Sr", "4i", 0, 0.3524, 0], ["Sr", "4j", 0, 0.1453, 0.5], ["Rh", "2a", 0, 0, 0], ["Ta", "2c", 0.5, 0, 0.5], ["O", "4i", 0, 0.1642, 0], ["O", "4j", 0, 0.34, 0.5], ["O", "8o", 0.2529, 0, 0.2539]], "relaxed_in": "r²SCAN", "starting_structure": "a guess, made by putting other elements into another crystal's structure, and relaxing or resizing it with learned potentials"}, "values": {"host_band_gap_eV": 5.15, "stable_charges": [1, 0, -1], "transition_levels": [{"charges": "+1/0", "above_valence_band_eV": 3.66, "below_conduction_band_eV": 1.49}, {"charges": "0/-1", "above_valence_band_eV": 4.27, "below_conduction_band_eV": 0.89}]}, "ground_state": {"method": "r²SCAN", "program": "our DFT code", "energy_above_hull_meV_per_atom": 0, "magnetic_order": "none"}, "notes_on_the_results": {"notes": ["VASP then ran DD-RSH-CAM on four of the defect's structures and on the perfect cell, with the atoms held. Those are the states that were stable in r²SCAN or might become so, with any other spin that lay lowest in PBEsol but that neither of the two could hold, and the hybrid hasn't tested any other charge. The valence-band top is the perfect cell's highest level, moved by r²SCAN's step from its k-point to the true top, and the gap of 5.2 eV is DD-RSH-CAM's by our DFT code. These values leave out spin–orbit coupling, which hardly changes the ground state's gap. DD-RSH-CAM's share of exact exchange falls from 100% at short range to 22% at long range, which is the inverse of the crystal's electronic permittivity, and is half way between at 0.3 Å. Where a band edge is made of d levels whose shell isn't full, DD-RSH-CAM's gap can be far too wide: by 1 to 3 eV in the monoxides from MnO to NiO (Liu et al., 2020, J. Phys.: Condens. Matter 32, 015502). In our tests it is 0.7 eV too wide in TiO₂, whose shell is empty, and in LiCoO₂, whose cobalt has no moment, it is 6.5 eV where HSE06 gives 4.2.", "As the Fermi level rises through the gap, the defect's charge goes from +1 to 0, then −1. (+1/0) lies 3.66 eV above the valence-band top and 1.49 eV below the conduction-band bottom. (0/−1) lies 4.27 eV above the valence-band top and 0.89 eV below the conduction-band bottom.", "Counting from the valence-band top, the study from r²SCAN's energies, in HSE06's gap of 3.5 eV, has (+1/0) at 2.97 eV; (0/−1) at 3.02 eV. That puts (+1/0) 0.53 eV and (0/−1) 0.48 eV below HSE06's conduction-band bottom.", "At a charge of +1, it has 9 O at 2.29 to 2.74 Å, where Sr had 9 O at 2.39 to 2.80 Å. At a charge of 0, with one unpaired electron and 76% of the atoms' spin on one Rh, it has 9 O at 2.29 to 2.82 Å, where Sr had 9 O at 2.39 to 2.80 Å. At a charge of −1, it has 9 O at 2.17 to 2.92 Å, where Sr had 9 O at 2.39 to 2.80 Å, and one O atom has moved 2.0 Å off its site.", "At a charge of −1, DD-RSH-CAM leaves a force of 0.7 eV/Å, net of any in the perfect cell, on an atom, so that state might gain up to some tenths of an eV by relaxing.", "Where La has a partly filled d or f shell, its levels are less sure, since its structures and spins come from semilocal functionals, and a hybrid too can misplace such a shell. At a charge of −1 the extra electrons spread widely from each of the search's usual starting structures that settled in PBEsol, whose conduction band lies too low. So four distorted starting structures were relaxed again at a k-point where that band lies 0.17 eV higher. The lowest structure that kept those electrons localised was relaxed in r²SCAN at the usual k-point, and kept them there too."]}, "run_times": {"this_property": ["Our DFT code, r²SCAN DFPT permittivity and Born charges with their ground state (14 atoms, 96 k-points, further k-points of its own for the field's response): 24 s on 16 vCPUs (AMD EPYC).", "Our DFT code, RPA@r²SCAN dielectric matrix at one q-point with its ground state (14 atoms, 4 k-points, 822 empty bands, 150 eV screening cutoff): 19 s on 16 vCPUs (Intel Xeon).", "Our DFT code, DD-RSH-CAM single point (14 atoms, 48 k-points): 42 s on 16 vCPUs (Intel Xeon).", "Our DFT code, DD-RSH-CAM's screened stand-in single point with band energies (14 atoms, 48 k-points, bands at 3 k-points): 80 s on 16 vCPUs (Intel Xeon).", "Our DFT code, r²SCAN single point (14 atoms, 48 k-points): 13 s on 4 vCPUs (Intel Xeon).", "Our DFT code, HSE06 single point with band energies (14 atoms, 48 k-points, bands at 3 k-points): 2.2 min on 16 vCPUs (Intel Xeon).", "Our DFT code, r²SCAN single point with band energies (14 atoms, 162 k-points, bands at 4 k-points): 22 s on 4 vCPUs (Intel Xeon).", "Our DFT code, r²SCAN DFPT Γ-point phonons, permittivity and Born charges with their ground state (14 atoms, 96 k-points, further k-points of its own for the field's response): 52 s on 16 vCPUs (AMD EPYC).", "pydefect, finite-size charge corrections, 19 runs: 2 to 5 s each on 4 vCPUs (Intel Xeon), summing to 54 s.", "Its runs, timed or not, include those on the perfect crystal, and the semilocal search for the defect's structures."]}}